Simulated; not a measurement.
{"formula": "TeOF2", "space_group": "Pnna", "property": "orbital make-up of the electronic states", "method": {"name": "r²SCAN+rVV10, with Löwdin's projections of the states", "program": "our DFT code", "known_error": "In our tests on 61 crystals, our DFT code and VASP agreed within 0.05 eV on a centre and 1 point on a share nine times in ten, but another choice of orbitals often changes a share by 10 to 60% of itself, and typically moves a centre by 0.1 eV, or by 0.3 for an early metal's d and 0.7 for a metal's p."}, "notes": ["Our DFT code projects the states on free atoms' orbitals, made orthogonal by Löwdin's method, and our own script averages over energy, so counts and shares are approximate.", "A shell's centre is the mean energy of the middle 80% of its filled states, over all its element's atoms, and its marks are the means around their 10% and 90% points. Its count includes its share of the bonds, so a formally empty shell has one too.", "What a shell has below the lowest energy that is counted, as in the 2s bands of N, O and F, is left out, so its count can be short.", "Energies are from the valence-band top, and states are counted down to −12 eV, or −17 for Te 5s. A shell may have gaps between its marks, so its centre is a mean and needn't be a level. Weight in a distant band can pull a mark far out, and the centre too.", "The shares of the highest filled and the lowest empty state are means over any states that are degenerate with them. Those within 0.3 eV can differ, since a flatter band nearby can outweigh that state.", "The rest of the states lies in shells that aren't named, such as most elements' outer s, or in no orbital, as between the atoms.", "These states are calculated without spin–orbit coupling, which would split Te 5p.", "The remaining notes are on the crystal's structure and ground state.", "The gap of a halide in r²SCAN+rVV10 is typically 25 to 35% too narrow, by our tests."], "caution": "The crystal's structure or ground state is in some doubt; see the notes after the results.", "values": {"filled_shells": {"Te 5s": {"electrons_per_atom": 1.5, "centre_eV": -7.95, "lower_mark_eV": -11.8, "upper_mark_eV": -0.6}, "Te 5p": {"electrons_per_atom": 1.6, "centre_eV": -4.78, "lower_mark_eV": -6.8, "upper_mark_eV": -0.9}, "O 2p": {"electrons_per_atom": 5.0, "centre_eV": -3.16, "lower_mark_eV": -7.7, "upper_mark_eV": -1.4}, "F 2p": {"electrons_per_atom": 5.6, "centre_eV": -3.22, "lower_mark_eV": -5.7, "upper_mark_eV": -1.5}}, "shares_within_0.3_eV_of_the_valence_band_top_percent": {"F 2p": 49, "Te 5s": 20, "Te 5p": 18, "O 2p": 12, "the rest": 2}, "shares_within_0.3_eV_of_the_conduction_band_bottom_percent": {"Te 5p": 74, "O 2p": 6, "F 2p": 5, "the rest": 15}, "shares_of_the_highest_filled_state_percent": {"F 2p": 48, "Te 5s": 20, "Te 5p": 19, "O 2p": 11, "the rest": 1}, "shares_of_the_lowest_empty_state_percent": {"Te 5p": 77, "O 2p": 5, "F 2p": 4, "the rest": 14}}, "structure": {"cell": {"a": 7.319, "b": 4.738, "c": 7.868}, "sites": [["Te", "4c", 0.25, 0, 0.0821], ["O", "4d", 0.1476, 0.25, 0.25], ["F", "8e", -0.0201, 0.2308, 0.9092]], "relaxed_in": "r²SCAN+rVV10", "starting_structure": "a calculated one from the Alexandria database"}, "ground_state": {"method": "r²SCAN+rVV10", "program": "our DFT code", "energy_above_hull_meV_per_atom": 115, "magnetic_order": "none"}, "notes_on_the_results": {"notes": ["The remaining notes are on the crystal's structure and ground state.", "The crystal lies 115 meV per atom above another structure of this formula, a measured one (COD 1521091) in space group P2_1."]}, "run_times": {"this_property": ["Our DFT code, r²SCAN+rVV10 single point with density of states (16 atoms, 96 k-points, 672-point k-mesh for the density of states): 30 s on 16 vCPUs (Intel Xeon)."]}}